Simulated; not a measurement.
{"property": "how strain changes a hop's barrier", "host": "fcc Cu", "formula": "Cu", "defect": "Mn on a site of Cu paired with a vacancy of Cu", "symbol": "Mn_Cu–v_Cu", "method": "Plane-wave PAW DFT, in a supercell of 108 sites with 4×4×4 k-points, Methfessel–Paxton smearing of 0.2 eV and the defect's own symmetry, at 0 K and without vibrations, dispersion or spin–orbit coupling. The starts are the lowest form and the highest saddle of the lowest path for long-range travel that a search with elastic bands had found in r²SCAN, without strain and with an older build. That path keeps the vacancy within 3.6 Å of the guest. PBEsol relaxed the atoms to 0.005 eV/Å without strain, and to 0.01 at each strain of the series. The saddle, to twice those forces, came from a minimum-mode search on 2×2×2 k-points that tested its curvature and order once but not its ends, and was mostly followed by relaxations across that mode and our own Newton steps along it. r²SCAN and RPBE each moved the atoms again, without strain. Each method has its own lattice and elastic constants, and its cutoff's middle is 390 eV in PBEsol, 570 eV in r²SCAN and 390 eV in RPBE. Each relaxed cell was searched for lower electronic states of that symmetry. A strained one starts from the unstrained structure and magnetic order, so another form may come lower under strain. Dipoles come from the stress less the perfect supercell's, averaged over the defect's own symmetry.", "known_error": "This kind missed its check against measurements. The main methods missed five measured migration volumes, all small and four of them in metals, by 93% of their mean size on average, and one in its sign. PBEsol came within 15% on average of ten activation volumes of diffusion in Cu, Ag, Au and Al, but those are mostly the vacancy's formation. Five interstitials' anisotropies at rest in bcc metals came within 4% on average, though four were measured only as one range. No compound or saddle's anisotropy was checked. The k-mesh suits the barrier and the migration volume, in which its error mostly cancels, but is coarse for each state's own relaxation volume and dipole. ", "definitions": "Strain and stress are positive in tension. The conventional cell's a lies along x and its b in the plane of x and y, and tensors are listed as xx, yy, zz, yz, xz and xy. The elastic dipole is minus the formation energy's slope in the strain, with the atoms' chemical potentials fixed. The relaxation volume is that energy's slope in the pressure, where 1 Å³ is 6.24 meV/GPa. It's the crystal's change of volume at a fixed number of sites. An atom's listed neighbours are only its nearest, and may leave out bonds that are over about a tenth longer. So these volumes and the series leave out the new site that a vacancy's atom may take elsewhere, which its formation volume and enthalpy would include. The barrier is the saddle's energy over the lowest form's, which needn't lie beside it, and leaves out the defect's formation. The migration dipole is the saddle's less the mean over the lowest form's orientations, and a positive migration volume means that pressure raises the barrier. Under biaxial strain the crystal is a film on the named plane with a free face, and under uniaxial stress a bar along the named direction with free sides, both by linear elasticity. Planes or directions that are alike in PBEsol are listed apart where another method tells them apart. They may be alike only by chance. Otherwise that method's state has less symmetry, or a slight distortion was averaged away in PBEsol, and then which of them is singled out is arbitrary. Slopes are for the printed orientation under each equivalent plane or direction. The series takes at each sign the one that lowers the energy most, as if the defect could turn, and does so for the form and the saddle separately, so it gives the easiest copy of this hop, which needn't be enough for long-range travel. The barrier's slopes hold only while a strain splits the lowest form's orientations by less than kT.", "notes": ["Another form lay within 0.15 eV of the lowest, and could fall below it under strain."], "host_crystal": {"space_group": "Fm-3m", "a_b_c_Å": {"PBEsol": [3.563, 3.563, 3.563], "r²SCAN": [3.576, 3.576, 3.576], "RPBE": [3.673, 3.673, 3.673]}, "volume_per_atom_Å3": {"PBEsol": 11.31, "r²SCAN": 11.43, "RPBE": 12.39}, "bulk_modulus_GPa": {"PBEsol": 168, "r²SCAN": 162, "RPBE": 124}, "elastic_constants_in_PBEsol_GPa": {"C11": 210, "C12": 148, "C44": 93}}, "lowest_form": {"structure_in_PBEsol": {"point_group_within_0.04_Å": "mm2", "in_words": "One Mn has 11 Cu at 2.50 to 2.60 Å, and lies on a site of Cu, which in the perfect crystal has 12 neighbours at a mean 2.52 Å. A site of Cu, which in the perfect crystal has 12 neighbours at a mean 2.52 Å, is empty, with 1 Mn at 2.43 Å and 11 Cu at 2.47 to 2.52 Å from its middle. The largest moments, in μB, are 3.55 on Mn.", "nearest_atoms_Å": ["Mn -0.86 -0.86 0.00", "Cu -0.89 2.60 0.00", "Cu 2.60 -0.89 0.00", "Cu 2.61 2.61 0.00", "Cu 0.86 2.62 1.77", "Cu 2.62 0.86 1.77", "Cu 0.86 2.62 -1.77", "Cu 2.62 0.86 -1.77", "Cu 0.88 -0.91 1.80", "Cu -0.91 0.88 1.80", "Cu 0.88 -0.91 -1.80", "Cu -0.91 0.88 -1.80", "Cu -2.70 0.87 0.00", "Cu 0.87 -2.70 0.00", "Cu -2.70 -0.91 1.79", "Cu -0.91 -2.70 1.79", "Cu -2.70 -0.91 -1.79", "Cu -0.91 -2.70 -1.79", "Cu -2.70 -2.70 0.00"]}, "change_in_the_cell's_moment_μB": {"PBEsol": 4.2, "r²SCAN": 4.5, "RPBE": 4.4}, "guest's_moment_μB": {"PBEsol": 3.5, "r²SCAN": 4.0, "RPBE": 3.8}, "Bader_charges_and_volumes_in_PBEsol": "Mn +0.58 e and 11.7 Å³", "elastic_dipole_eV": {"PBEsol": [-2.1, -2.1, -1.1, 0.0, 0.0, -0.4], "r²SCAN": [-0.9, -0.9, 0.6, 0.0, 0.0, -0.7], "RPBE": [-1.2, -1.2, -0.2, 0.0, 0.0, -0.5]}, "relaxation_volume_Å3": {"PBEsol": -1.7, "r²SCAN": -0.4, "RPBE": -1.1}}, "saddle": {"structure_in_PBEsol": {"point_group_within_0.04_Å": "m", "in_words": "One Mn has 12 Cu at 2.48 to 2.69 Å, and lies on a site of Cu, which in the perfect crystal has 12 neighbours at a mean 2.52 Å. One Cu lies between the sites, with 4 Cu at 2.33 to 2.34 Å. A site of Cu, which in the perfect crystal has 12 neighbours at a mean 2.52 Å, is empty, with 1 Mn at 2.39 Å and 10 Cu at 2.41 to 2.65 Å from its middle. A site of Cu, which in the perfect crystal has 12 neighbours at a mean 2.52 Å, is empty, with 7 Cu at 2.40 to 2.50 Å and 4 Cu at 2.65 Å from its middle. The largest moments, in μB, are 3.52 on Mn.", "nearest_atoms_Å": ["Mn -0.62 -1.92 0.00", "Cu 0.22 0.64 0.00", "Cu 1.12 1.57 1.94", "Cu 1.12 1.57 -1.94", "Cu -0.72 -0.26 1.95", "Cu -0.72 -0.26 -1.95", "Cu -2.38 -0.17 0.00", "Cu 2.77 1.48 0.00", "Cu 1.04 3.22 0.00", "Cu 2.82 -1.98 0.00", "Cu -2.43 3.28 0.00", "Cu -2.44 1.53 1.78", "Cu -0.68 3.28 1.77", "Cu 2.83 -0.24 1.78", "Cu -2.44 1.53 -1.78", "Cu -0.68 3.28 -1.77", "Cu 2.83 -0.24 -1.78", "Cu 1.10 -2.00 1.81", "Cu 1.10 -2.00 -1.81", "Cu 1.09 -3.80 0.00"]}, "change_in_the_cell's_moment_μB": {"PBEsol": 4.2, "r²SCAN": 4.5, "RPBE": 4.4}, "guest's_moment_μB": {"PBEsol": 3.5, "r²SCAN": 3.9, "RPBE": 3.8}, "Bader_charges_and_volumes_in_PBEsol": "Mn +0.57 e and 11.3 Å³; Cu +0.04 e and 13.4 Å³", "elastic_dipole_eV": {"PBEsol": [-2.6, -1.9, 4.1, 0.0, 0.0, 0.0], "r²SCAN": [-1.3, -0.2, 5.5, 0.0, 0.0, -0.3], "RPBE": [-1.6, -0.9, 4.3, 0.0, 0.0, -0.1]}, "relaxation_volume_Å3": {"PBEsol": -0.1, "r²SCAN": 1.3, "RPBE": 0.8}}, "hop": {"largest_moves_between_its_ends": "Cu by (1.8, -1.7, 0.0) Å", "barrier_eV": {"PBEsol": 0.75, "r²SCAN": 0.75, "RPBE": 0.63}, "migration_dipole_eV": {"PBEsol": [-0.8, -0.1, 5.9, 0.0, 0.0, 0.0], "r²SCAN": [-0.9, 0.1, 5.9, 0.0, 0.0, -0.3], "RPBE": [-0.7, -0.1, 5.1, 0.0, 0.0, -0.1]}, "migration_volume_Å3": {"PBEsol": 1.6, "r²SCAN": 1.7, "RPBE": 1.9}, "slopes_of_the_barrier": {"meV_per_%_of_biaxial_strain": {"(1 1 1), (1 1 -1)": {"PBEsol": -21, "r²SCAN": -26, "RPBE": -20}, "(1 -1 -1), (1 -1 1)": {"PBEsol": -21, "r²SCAN": -19, "RPBE": -18}}, "meV_per_%_of_strain_under_uniaxial_stress": {"[1 0 0]": {"PBEsol": 32, "r²SCAN": 34, "RPBE": 28}, "[0 1 0]": {"PBEsol": 22, "r²SCAN": 19, "RPBE": 19}, "[0 0 1]": {"PBEsol": -63, "r²SCAN": -62, "RPBE": -55}}}, "classical_rates_with_an_assumed_prefactor_of_1e13_per_s": {"at_400_°C": {"log10_of_hops_per_s": {"PBEsol": 7.4, "r²SCAN": 7.4, "RPBE": 8.3}, "factor_at_1_GPa_of_pressure": {"PBEsol": 0.84, "r²SCAN": 0.83, "RPBE": 0.82}, "range_of_the_methods_in_decades": 0.9}}}, "agreement_of_the_methods": "Each of the defect's volumes and slopes has 3 methods. Of the 8 that aren't close to zero, they differ on the sign of 1 (the volume of the saddle), and their range is a median 17% of the largest size.", "series_in_PBEsol": {"hydrostatic_pressure": {"volume_change_%": [-1.5, 0.0, 1.5], "pressure_GPa": [2.62, 0.0, -2.42], "lowest_form": {"mean_distance_from_Mn_to_its_11_nearest_Cu_Å": [2.526, 2.54, 2.554], "mean_distance_from_an_empty_site_of_Cu_to_its_neighbours_Å": [2.478, 2.494, 2.51]}, "saddle": {"mean_distance_from_Mn_to_its_12_nearest_Cu_Å": [2.552, 2.566, 2.579], "mean_distance_from_an_empty_site_of_Cu_to_its_neighbours_less_any_that_has_left_its_site_Å": [2.52, 2.534, 2.548]}, "barrier_eV": [0.777, 0.751, 0.727]}, "biaxial_strain_on_(1 1 1)_unless_another_is_named": {"strain_%": [-2.0, -1.0, 0.0, 1.0, 2.0], "stress_GPa": [-7.39, -3.45, 0.0, 3.0, 5.59], "volume_change_per_unit_strain": 1.28, "lowest_form": {"plane": ["(1 -1 -1)", "(1 -1 -1)", null, "(1 1 1)", "(1 1 1)"], "mean_distance_from_Mn_to_its_11_nearest_Cu_Å": [2.52, 2.53, 2.54, 2.554, 2.568], "mean_distance_from_an_empty_site_of_Cu_to_its_neighbours_Å": [2.468, 2.481, 2.494, 2.508, 2.522]}, "saddle": {"plane": ["(1 -1 -1)", "(1 -1 -1)", null, "(1 1 1)", "(1 1 1)"], "mean_distance_from_Mn_to_its_12_nearest_Cu_Å": [2.544, 2.555, 2.566, 2.578, 2.591], "mean_distance_from_an_empty_site_of_Cu_to_its_neighbours_less_any_that_has_left_its_site_Å": [2.507, 2.52, 2.534, 2.545, 2.557]}, "barrier_eV": [0.79, 0.775, 0.751, 0.736, 0.721]}, "uniaxial_stress_along_[1 0 0]_unless_another_is_named": {"strain_%": [-1.0, 0.0, 1.0], "stress_GPa": [-0.84, 0.0, 0.92], "volume_change_per_unit_strain": 0.17, "lowest_form": {"direction": ["[1 0 0]", null, "[0 0 1]"], "mean_distance_from_Mn_to_its_11_nearest_Cu_Å": [2.54, 2.54, 2.545], "mean_distance_from_an_empty_site_of_Cu_to_its_neighbours_Å": [2.492, 2.494, 2.495]}, "saddle": {"direction": ["[1 0 0]", null, "[0 0 1]"], "mean_distance_from_Mn_to_its_12_nearest_Cu_Å": [2.567, 2.566, 2.568], "mean_distance_from_an_empty_site_of_Cu_to_its_neighbours_less_any_that_has_left_its_site_Å": [2.531, 2.534, 2.535]}, "barrier_eV": [0.723, 0.751, 0.698]}}, "run_times": ["PBEsol relaxation and search for lower states of the perfect supercell, in the DFT code (108 atoms): 77 s on 16 vCPUs (AMD EPYC).", "PBEsol relaxation and search for lower states, in the DFT code (107 atoms): 192 s on 32 vCPUs (AMD EPYC).", "PBEsol relaxations and searches for lower states under strain of the perfect supercell, in the DFT code, 5 runs (108 atoms): 120 to 403 s each on 16 vCPUs (AMD EPYC).", "PBEsol relaxations and searches for lower states under strain, in the DFT code, 3 runs (107 atoms): 386 to 1,229 s each on 32 vCPUs (AMD EPYC).", "PBEsol saddle search, in the DFT code (107 atoms): 416 s on 32 vCPUs (AMD EPYC).", "PBEsol saddle search and search for lower states, in the DFT code (107 atoms): 331 s on 32 vCPUs (AMD EPYC).", "PBEsol saddle searches and searches for lower states under strain, in the DFT code, 3 runs (107 atoms): 538 to 2,106 s each on 32 vCPUs (AMD EPYC).", "r²SCAN relaxation and search for lower states of the perfect supercell, in the DFT code (108 atoms): 145 s on 16 vCPUs (AMD EPYC).", "r²SCAN relaxation and search for lower states, in the DFT code (107 atoms): 473 s on 32 vCPUs (AMD EPYC).", "r²SCAN saddle search and search for lower states, in the DFT code (107 atoms): 732 s on 32 vCPUs (AMD EPYC).", "RPBE relaxation and search for lower states of the perfect supercell, in the DFT code (108 atoms): 75 s on 16 vCPUs (AMD EPYC).", "RPBE relaxation and search for lower states, in the DFT code (107 atoms): 310 s on 32 vCPUs (AMD EPYC).", "RPBE saddle search and search for lower states, in the DFT code (107 atoms): 351 s on 32 vCPUs (AMD EPYC)."]}